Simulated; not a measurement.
{"formula": "FePdPt2", "space_group": "R3m", "property": "band gap", "method": {"name": "HSE06, without phonons or spin–orbit coupling", "program": "dft", "known_error": "In our tests HSE06 closed several narrow gaps, of up to 0.3 eV, and an optical one of 0.75 eV. A zero can also be false where the real crystal has a lower symmetry."}, "notes": ["The remaining notes are on the crystal's structure and ground state.", "r²SCAN puts the magnetic metals Cr, Fe and Co too low in energy beside many of their compounds, so one that has been made can seem unstable, most of all where that element is among its competing phases.", "r²SCAN can give a metal moments that are too large, or that the real one lacks, and can choose the wrong order."], "structure": {"cell": {"a": 2.752, "c": 26.713}, "sites": [["Fe", "3a", 0, 0, 0], ["Pd", "3a", 0, 0, 0.1667], ["Pt", "3a", 0, 0, 0.4113], ["Pt", "3a", 0, 0, 0.5887]], "relaxed_in": "r²SCAN", "starting_structure": "a calculated one from the Alexandria database"}, "values": {"band_gap_eV": 0.0}, "ground_state": {"method": "r²SCAN", "program": "dft", "energy_above_hull_meV_per_atom": 70, "band_gap_eV": 0.0, "band_gap_with_spin_orbit_eV": 0.0, "magnetic_order": "ferromagnetic"}, "notes_on_the_results": {"notes": ["Neither spin has a gap at the Fermi level in HSE06.", "The remaining notes are on the crystal's structure and ground state.", "The crystal lies 70 meV per atom above another structure of this formula, one built by analogy with a form of FeNiPt₂, in space group P4/mmm."]}, "run_times": {"this_property": ["HSE06 single point with band energies (4 atoms, 256 k-points, bands at 6 k-points, spin-polarised): 79 s on 16 vCPUs (Intel Xeon).", "HSE06 single point (4 atoms, 256 k-points, spin-polarised): 42 s on 16 vCPUs (Intel Xeon).", "Together these used 32 vCPU-minutes."]}}